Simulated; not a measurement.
{"fragment": "cyclo[C(CHCH)CHCHCHCH]", "formula": "C7H6", "face": "Co(0001)", "about": "Part of a network of reactions for the thermal atomic layer deposition of Co on itself. The slab was cut from the crystal at rev-vdW-DF2's lattice (a = 2.478, c = 4.003 Å), and is 6.0 Å thick, with its lowest 50% of atoms held. It's a magnet in rev-vdW-DF2, with up to 1.7 μB on an atom, and the learned potentials that proposed its structures take no spin. In rev-vdW-DF2's tests of this slab with Cl, CO and an adatom, a finer k-mesh than the energies' moved an energy of adsorption by up to 0.02 eV (1.2%), a wider cell (where the site was the same) by 0.01 eV (0.7%), and more held layers by 0.02 eV (0.9%), where the percentages are of those energies' mean size. r²SCAN+rVV10 makes the clean slab a stronger magnet than rev-vdW-DF2 does (1.80 μB an atom against 1.67), and can stand apart on it: counted from CH₄ and H₂, it puts a C atom 0.67 eV higher, against at most 0.13 on the pure metals without spin.", "method": "Plane-wave PAW DFT. rev-vdW-DF2 made the structures and vibrations, from starts that learned potentials proposed, and r²SCAN+rVV10, optB88-vdW and RPBE are single points on those structures. optB88-vdW is close kin to rev-vdW-DF2, so their agreement shows little, and RPBE has no dispersion, so it binds large fragments too weakly. A star marks what is adsorbed. Each fragment is alone in its cell on a clean face, where a film that grows is crowded and rough. Energies are electronic, with no zero-point energy unless they say so. The slab is Co64, with its lowest 32 atoms held, in a cell of 0.85 nm² by 22.5 Å, with a dipole correction. Its k-mesh is 2×2 shifted for structures and 3×3 shifted for energies, which are extrapolated from a Gaussian smearing of 0.2 eV. Each energy had a search for lower electronic states. rev-vdW-DF2's also tested for a magnet, and the other methods have spin only where it found one. Free molecules and solids were relaxed in rev-vdW-DF2 too, in cells and meshes of their own, and each method has one cutoff for them and the slab. Atoms count as bonded within 1.22 times the sum of their covalent radii plus 0.1 Å, and hollows of different stacking aren't told apart. Wavenumbers are with the slab held still, so by the reduced mass the stretch of a bond to one of its atoms is too low, by up to about half where that atom is much the lighter.", "search": "The learned potential PET-MAD relaxed 112 starts, which were made by docking it at random sites. It then tried 96 changes to the lowest. Another learned potential relaxed 144 more starts. DFT relaxed 5 of the proposed structures.", "known_errors": ["Against 9 binding energies of H, O and small molecules on Ru, Rh and Ir, derived from measurements, the mean absolute error was 0.33 eV (29% of the mean size) in rev-vdW-DF2, 0.49 (43%) in r²SCAN+rVV10, 0.33 (29%) in optB88-vdW and 0.29 (25%) in RPBE. In rev-vdW-DF2, all of them were too strong. RPBE's error is mostly that of NH₃ and two alkanes, which it binds too weakly or not at all. In rev-vdW-DF2, 7 differences between them of over 0.2 eV (0.61 on average) were 25% off, and 100% had the right sign. So rev-vdW-DF2 missed our pass mark (0.2 eV and 25%, with differences under 50% off and 85% right in sign). Trends between faces are barely tested. No measured case had a halogen, a precursor or a large ligand, or was on Mo or a compound.", "A random 75 early fragments were searched again, about three times as hard and from another seed. In rev-vdW-DF2 that found a state over 0.1 eV lower (3% of a mean formation energy) in 6 of them, by at most 0.8 eV. The larger ones among them had had about 50 to 65 starts on PET-MAD, where later ones have 112."], "first_starts_that_became_something_else_on_PET-MAD": {"CCHCHCHC* + C2H2* + H*": 6, "cyclo[C(CHCH)CCCHCH]* + 2 H*": 2, "cyclo[C(CHCH)CHCCHCH]* + H*": 2, "cyclo[C(CCH)CHCHCHCH]* + H*": 1, "others": 1}, "formation_energy_eV": {"reaction": "7 CH4(g) → cyclo[C(CHCH)CHCHCHCH]* + 11 H2(g)", "rev-vdW-DF2": 6.38, "r²SCAN+rVV10": 7.47, "optB88-vdW": 6.57, "RPBE": 9.27, "range": "2.89 eV, 39% of their mean size (1.09 eV without RPBE)", "signs": "agree"}, "in_rev-vdW-DF2": {"bonded": "C to 3 Co; C to 1 Co (×6)", "bonds_to_the_slab_Å": {"C1–Co(s)": [1.93, 2.05, 2.09], "C3–Co(s)": [2.06], "C5–Co(s)": [2.34], "C6–Co(s)": [2.02], "C8–Co(s)": [2.1], "C10–Co(s)": [2.19], "C12–Co(s)": [2.03]}, "own_bonds_Å": {"C1–C3": 1.43, "C3–C5": 1.45, "C5–C6": 1.46, "C6–C8": 1.47, "C8–C10": 1.44, "C5–C12": 1.46, "C10–C12": 1.46}, "bader_charge_e": -0.92, "bader_charges_e": {"C1": -0.43, "C3": -0.1, "C5": -0.09, "C6": -0.14, "C8": -0.14, "C10": -0.14, "C12": -0.14}, "work_function_eV": {"clean": 5.21, "with_it": 4.14}, "d_band_centre_of_the_bonded_atoms_when_clean_eV": -1.39, "moment_of_the_cell_μB": {"clean": 106.89, "with_it": 104.22}, "largest_move_of_a_slab_atom_Å": 0.11, "wavenumbers_cm-1": "68 115 161 242 296 308 351 401 454 500 564 577 654 713 726 741 747 767 824 852 868 951 963 1017 1058 1122 1178 1189 1252 1275 1304 1333 1395 2594 2997 3063 3067 3075 3085", "poses_and_their_eV_above_it_on_the_structures_mesh": [["C to 3 Co; C to 1 Co (×6)", 0.0], ["C to 3 Co; C to 1 Co (×6)", 0.04], ["C to 3 Co; C to 1 Co (×6)", 0.14], ["C to 3 Co; C to 1 Co (×6)", 0.21], ["C to 3 Co; C to 1 Co (×5); C to 2 Co", 0.21]], "structure_Å": "C1 0.00 0.00 1.45; H2 -0.10 1.04 1.91; C3 1.03 -0.75 2.08; H4 1.74 -0.25 2.75; C5 1.15 -2.20 1.96; C6 0.06 -3.17 1.97; H7 -0.90 -2.93 2.43; C8 0.66 -4.51 2.04; H9 0.15 -5.36 2.49; C10 2.10 -4.35 2.07; H11 2.78 -5.11 2.46; C12 2.42 -2.93 2.06; H13 3.30 -2.51 2.54; Co(s) -1.19 -0.63 0.06; Co(s) 1.37 -0.60 0.05; Co(s) 0.10 1.53 0.04; Co(s) 0.05 -2.79 -0.01; Co(s) 1.34 -4.96 0.10; Co(s) 2.61 -2.78 0.04"}, "run_times": ["a search for a fragment's poses with the learned potential PET-MAD (77 atoms): 615 s on 16 vCPUs (AMD EPYC).", "relaxations with a learned potential, and not DFT (77 atoms): 27 s on one shared H100.", "rev-vdW-DF2 relaxation of a slab, 6 runs (64 to 77 atoms): 82 to 721 s each on 16 vCPUs (AMD EPYC, Intel Xeon).", "rev-vdW-DF2 single point on a slab, with a search for lower electronic states, 3 runs (64 to 77 atoms): 138 to 294 s each on 16 vCPUs (AMD EPYC, Intel Xeon).", "r²SCAN+rVV10 single point on a slab, with a search for lower electronic states, 2 runs (64 to 77 atoms): 241 to 516 s each on 16 vCPUs (AMD EPYC, Intel Xeon).", "optB88-vdW single point on a slab, with a search for lower electronic states, 2 runs (64 to 77 atoms): 171 to 277 s each on 16 vCPUs (AMD EPYC, Intel Xeon).", "RPBE single point on a slab, with a search for lower electronic states, 2 runs (64 to 77 atoms): 124 to 187 s each on 16 vCPUs (AMD EPYC).", "rev-vdW-DF2 force constants of an adsorbate by finite differences in the DFT code, 3 runs (77 atoms): 419 to 850 s each on 16 vCPUs (AMD EPYC, Intel Xeon)."]}